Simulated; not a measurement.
{"material": "amorphous Ta₅₄Zr₃₉La₇ oxide", "family": "optical oxide films and glasses", "design": {"base": "Ta", "second": "La", "second_percent": 7, "third": "Zr", "third_percent": 39, "fourth": null, "fourth_percent": 0}, "nominal_atomic_percent": {"La": 2.16, "O": 69.09, "Ta": 16.69, "Zr": 12.06}, "method": "One cell of this glass, which learned potentials quenched from the melt and DFT then relaxed. One cell's values scatter about the glass's. Springs kept the hot anions from pairing. So fast a quench leaves more disorder than a real glass has, and the composition may really crystallise or unmix. VASP then calculated the cells in r²SCAN+rVV10 at one k-point, without spin. A cell counts as relaxed if no force is over 0.15 eV/Å. A learned potential proposes how the ions follow a strain or a field, and directions in which it slides are pinned. That can leave one cell's modulus a fifth too high. The moduli are Voigt's averages, an upper bound. Neighbours are counted within 1.32 times the cation's usual distance to its three nearest anions, and their means are over the cations. The mean bond length averages each kind of bond's median. The formation energy is from the elements' crystals and molecules, whose runs had their own cutoff and k-meshes, with no correction. The electrons' responses are plain r²SCAN's. The spectrum is of independent electrons on a finer mesh, with the empty bands raised by HSE06's shift. Tauc's line is fitted where α is 30,000 to 200,000 per cm, and no gap is given where it ends well below the cells' lowest transitions. The index is at 633 nm, from ε∞ in a finite field, with that spectrum's dispersion.", "check_against_measurements": {"summary": "Against measurements on dense films and bulk glasses of oxides and oxynitrides, this method's mean error, and its root-mean-square error in a change, were: density 1% low and 5% (45 cases); Young's modulus 18% low and 21% (29 cases); index 1% high and 3% (34 cases); dielectric constant κ 3% low and 37% (76 cases); Tauc gap 13% low and 23% (31 cases, and 1 with no value). Over amorphous materials of all sorts, they were 1% high and 2% for 50 bond lengths, and 1% high and 13% for 53 coordination numbers. No formation energy or thermal conductivity was compared.", "properties": {"density": {"bar": "met", "least_change_taken_as_resolved": "12%"}, "Young's modulus": {"bar": "missed, with an error in a change of 21% (23% among films), against a bar of 11% and 64% for predicting no change", "least_change_taken_as_resolved": "26%"}, "refractive index": {"bar": "missed, with an error in a change of 4.1% among films, against a bar of 3.5% and 19% for predicting no change", "least_change_taken_as_resolved": "7%"}, "dielectric constant κ": {"bar": "missed, with an error in a change of 37% (45% among films), against a bar of 15% and 90% for predicting no change", "least_change_taken_as_resolved": "57%"}, "Tauc gap": {"bar": "missed, with an error in a change of 23%, against a bar of 9% and 39% for predicting no change", "least_change_taken_as_resolved": "26%"}, "mean bond length": {"bar": "missed, with an error in a change of 2.7% among films, against a bar of 2% and 22% for predicting no change", "least_change_taken_as_resolved": "4%"}, "mean coordination number": {"bar": "missed, with an error in a change of 13% (15% among films), against a bar of 10% and 69% for predicting no change", "least_change_taken_as_resolved": "17%"}}}, "known_limit": "In the comparison with measurements, five of nine films with much La or Zr had a calculated κ of 1.6 to 1.8 times the measured one, though two of LaLuO₃ had a third too little. So a rise in κ that comes from adding either may not be real.", "atoms_in_the_cell": {"La": 2, "O": 67, "Ta": 16, "Zr": 12}, "density_g_per_cm3": 6.69, "youngs_modulus_gpa": 95.155, "mean_coordination": 6.0, "mean_bond_length_angstrom": 2.071, "formation_energy_ev_per_atom": -3.317, "static_dielectric_constant": 21.838, "refractive_index": 2.114, "tauc_gap_ev": 5.017, "bulk_modulus_gpa": 76.936, "shear_modulus_gpa": 36.772, "electronic_dielectric_constant": 4.303, "hse06_gap_between_levels_at_gamma_ev": 4.907, "failures": [], "structure_from_the_learned_potential": {"cubic_cell_side_angstrom": 11.081, "positions_angstrom": {"La": [[5.245, 5.64, 6.792], [1.597, 10.549, 0.072]], "O": [[0.684, 5.886, 2.758], [10.753, 2.376, 6.742], [3.414, 1.682, 4.427], [4.626, 2.616, 2.228], [6.215, 0.352, 2.665], [9.038, 10.993, 3.954], [10.445, 10.082, 10.21], [1.798, 2.588, 2.637], [3.249, 9.029, 6.625], [4.341, 3.848, 5.212], [9.35, 8.216, 8.193], [3.443, 7.643, 3.023], [0.838, 0.739, 4.697], [4.407, 1.349, 10.465], [6.79, 4.925, 8.516], [10.223, 2.979, 9.218], [7.146, 2.076, 8.598], [5.729, 10.34, 8.428], [7.472, 8.722, 10.107], [0.193, 5.882, 6.007], [2.22, 3.18, 6.876], [10.307, 3.738, 1.228], [7.175, 7.17, 6.99], [7.057, 10.023, 5.764], [1.733, 4.235, 4.561], [3.352, 6.474, 0.114], [2.123, 3.052, 9.932], [4.743, 8.86, 0.594], [3.469, 0.265, 1.72], [5.94, 6.318, 1.405], [6.469, 2.565, 0.489], [5.568, 7.482, 9.112], [5.055, 7.747, 5.201], [1.068, 5.498, 0.015], [8.37, 4.094, 10.481], [8.63, 10.851, 8.676], [1.311, 8.334, 0.588], [10.445, 7.953, 2.637], [1.034, 8.997, 8.155], [1.202, 0.403, 8.785], [2.928, 6.331, 5.74], [6.368, 10.841, 0.025], [9.294, 7.969, 4.842], [7.602, 4.163, 2.223], [9.865, 6.613, 0.074], [3.228, 5.527, 8.051], [0.868, 10.883, 2.179], [3.141, 0.691, 7.117], [4.718, 3.126, 7.761], [6.89, 5.767, 4.606], [9.681, 5.21, 3.901], [3.457, 9.721, 9.521], [10.378, 10.644, 6.614], [4.675, 4.3, 10.639], [7.334, 8.691, 3.252], [2.938, 9.977, 4.164], [8.313, 4.091, 6.207], [5.662, 1.161, 6.022], [9.93, 2.618, 4.043], [8.841, 1.281, 0.608], [7.022, 2.698, 4.165], [9.291, 5.559, 8.614], [8.997, 9.665, 1.345], [0.893, 4.854, 8.459], [1.186, 7.972, 4.695], [3.937, 4.98, 2.528], [8.338, 1.286, 6.076]], "Ta": [[10.792, 6.853, 4.41], [9.057, 9.281, 3.113], [8.526, 3.083, 0.909], [10.219, 1.155, 5.493], [10.34, 9.733, 8.311], [3.141, 8.14, 4.868], [4.334, 7.245, 1.42], [2.567, 10.117, 7.954], [3.293, 3.536, 3.588], [7.999, 4.324, 4.375], [5.568, 9.162, 9.907], [0.276, 6.959, 1.134], [5.157, 0.941, 1.185], [2.147, 0.383, 3.367], [4.041, 2.115, 6.285], [1.801, 5.07, 6.666]], "Zr": [[7.763, 6.981, 8.835], [8.44, 10.587, 10.777], [8.382, 3.709, 8.14], [5.584, 4.304, 1.429], [7.004, 8.069, 5.199], [7.051, 0.741, 4.418], [10.475, 4.854, 10.076], [0.166, 3.782, 3.123], [7.132, 0.254, 7.441], [0.962, 2.403, 8.427], [2.732, 4.951, 9.925], [5.462, 2.732, 9.602]]}}, "structure_relaxed_by_dft": {"cubic_cell_side_angstrom": 10.984, "positions_angstrom": {"La": [[5.27, 5.53, 6.742], [1.447, 10.43, 0.126]], "O": [[0.676, 5.843, 2.768], [10.425, 2.488, 6.778], [3.377, 1.722, 4.372], [4.523, 2.659, 2.153], [6.126, 0.411, 2.554], [8.962, 0.017, 3.921], [10.31, 9.821, 10.094], [1.787, 2.633, 2.572], [3.338, 9.061, 6.583], [4.296, 3.845, 5.169], [9.318, 8.021, 8.092], [3.375, 7.7, 3.007], [0.773, 1.056, 4.619], [4.498, 1.522, 10.268], [6.747, 4.729, 8.54], [10.278, 2.824, 9.224], [7.21, 1.972, 8.53], [5.588, 10.123, 8.313], [7.402, 8.549, 10.018], [0.18, 5.905, 6.031], [2.179, 3.173, 6.766], [10.275, 3.685, 1.243], [7.166, 7.018, 6.933], [7.01, 9.91, 5.698], [1.705, 4.244, 4.535], [3.318, 6.5, 0.071], [2.111, 2.98, 9.817], [4.752, 8.762, 0.652], [3.33, 0.348, 1.648], [5.954, 6.288, 1.359], [6.489, 2.547, 0.535], [5.514, 7.288, 9.02], [5.035, 7.695, 5.138], [1.091, 5.397, 0.095], [8.371, 3.935, 10.337], [8.547, 10.638, 8.525], [1.289, 8.227, 0.604], [10.297, 7.849, 2.608], [1.076, 8.825, 8.0], [1.08, 0.277, 8.768], [2.902, 6.358, 5.723], [6.274, 10.726, 10.936], [9.235, 7.999, 4.83], [7.647, 4.151, 2.192], [9.749, 6.493, 10.982], [3.254, 5.454, 8.004], [0.736, 10.739, 2.273], [2.958, 0.804, 7.188], [4.726, 3.104, 7.676], [6.849, 5.765, 4.449], [9.61, 5.21, 3.949], [3.389, 9.613, 9.559], [10.335, 10.601, 6.52], [4.678, 4.325, 10.629], [7.271, 8.699, 3.223], [2.859, 10.009, 4.186], [8.038, 4.083, 6.163], [5.521, 1.071, 5.969], [9.633, 2.71, 4.032], [8.869, 1.188, 0.549], [6.827, 2.682, 4.091], [9.256, 5.342, 8.466], [8.918, 9.578, 1.308], [0.922, 4.853, 8.428], [1.18, 7.979, 4.689], [3.948, 5.079, 2.529], [8.167, 1.308, 6.03]], "Ta": [[10.706, 6.842, 4.404], [9.002, 9.266, 3.085], [8.514, 2.972, 0.892], [10.041, 1.188, 5.454], [10.273, 9.56, 8.197], [3.138, 8.139, 4.856], [4.295, 7.145, 1.458], [2.562, 10.022, 7.95], [3.269, 3.578, 3.519], [7.921, 4.248, 4.309], [5.484, 8.965, 9.822], [0.227, 6.862, 1.12], [5.055, 0.99, 1.044], [2.091, 0.465, 3.314], [3.959, 2.117, 6.234], [1.789, 5.084, 6.636]], "Zr": [[7.748, 6.776, 8.789], [8.315, 10.43, 10.623], [8.564, 3.443, 7.96], [5.634, 4.299, 1.486], [6.989, 7.93, 5.133], [6.898, 0.714, 4.338], [10.45, 4.726, 9.999], [0.131, 3.772, 3.158], [6.986, 0.167, 7.364], [1.054, 2.275, 8.309], [2.76, 4.907, 9.882], [5.672, 2.964, 9.447]]}}, "run_times": ["melt and quench on the learned potential PET-MAD-S 1.6 (with VASP's single points, to correct its pressure), 6 runs (97 to 104 atoms): 3,620 to 7,346 s each on 4 vCPUs (AMD EPYC, Intel Xeon).", "r²SCAN+rVV10 relaxation in VASP, 6 runs (97 to 104 atoms): 539 to 1,225 s each on 16 vCPUs (AMD EPYC, Intel Xeon).", "r²SCAN response to a field in VASP, 4 runs (97 to 104 atoms): 3,017 to 4,122 s each on 16 vCPUs (AMD EPYC).", "r²SCAN+rVV10 force constants in VASP, 4 runs (97 to 104 atoms): 745 to 886 s each on 16 vCPUs (AMD EPYC).", "r²SCAN+rVV10 elastic constants in VASP, 6 runs (97 to 104 atoms): 833 to 2,608 s each on 16 vCPUs (AMD EPYC, Intel Xeon).", "HSE06 levels in VASP, 4 runs (97 to 104 atoms): 352 to 576 s each on 16 vCPUs (AMD EPYC, Intel Xeon).", "r²SCAN optical spectrum in VASP, 4 runs (97 to 104 atoms): 908 to 1,410 s each on 16 vCPUs (AMD EPYC).", "r²SCAN response to a field in VASP (again, by damped steps, as the Born charges had missed their sum rule) (97 atoms): 2,423 s on 16 vCPUs (Intel Xeon)."]}